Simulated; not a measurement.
{"formula": "La6IrAg2", "space_group": "P2_1/c", "property": "electric field gradients and quadrupole couplings", "method": {"name": "r²SCAN", "program": "dft", "known_error": "These runs use the DFT code's usual PAW data, as the ground state did."}, "notes": ["The gradients are for atoms at rest. Vzz is the tensor's principal value of largest size. A coupling is the size of eQVzz/h, for the isotope's tabulated quadrupole moment Q (Stone, IAEA, INDC(NDS)-0833, 2021). A site's number counts its element's sites in the structure's order.", "Spin–orbit coupling is left out, which can move the gradients at and beside Ir. In our tests it moved some heavy elements' by next to nothing, and Bi's in Bi₂Se₃ by over half.", "At La1, La2, La3 and Ag, a coarser mesh of k-points may change the gradient by up to a quarter, or by 0.04 × 10²¹ V/m² where it is small.", "The gradients are those of the magnetic state, whose order, uneven filling of the orbitals or slight distortion can give a site a gradient or an asymmetry that the structure's symmetry forbids. Where it makes a site's atoms differ, the largest is given. An NQR line leaves out the hyperfine field of that order, which would split it."], "caution": "Some of these results are doubtful; see the notes after them.", "values": {"sites": {"La1": {"Vzz_1e21_V_per_m2": 3.97, "asymmetry": 0.86, "isotope": "139La", "quadrupole_coupling_size_MHz": 19.8, "highest_NQR_line_MHz": 3.91}, "La2": {"Vzz_1e21_V_per_m2": 5.15, "asymmetry": 0.54, "isotope": "139La", "quadrupole_coupling_size_MHz": 25.6, "highest_NQR_line_MHz": 5.33}, "La3": {"Vzz_1e21_V_per_m2": -3.07, "asymmetry": 0.25, "isotope": "139La", "quadrupole_coupling_size_MHz": 15.3, "highest_NQR_line_MHz": 3.25}, "Ir": {"Vzz_1e21_V_per_m2": -9.65, "asymmetry": 0.76, "Vzz_axis": "at 89° to its shortest bond (to La)", "isotope": "191Ir", "quadrupole_coupling_size_MHz": 190, "highest_NQR_line_MHz": 104}, "Ag": {"Vzz_1e21_V_per_m2": 6.6, "asymmetry": 0.97}}}, "structure": {"cell": {"a": 7.079, "b": 7.767, "c": 12.645, "beta": 121.09}, "sites": [["La", "4e", 0.1161, 0.0287, 0.2536], ["La", "4e", 0.2342, 0.6826, 0.0585], ["La", "4e", 0.3793, 0.1926, 0.0604], ["Ir", "2a", 0, 0, 0], ["Ag", "4e", 0.3229, 0.1032, 0.7651]], "relaxed_in": "r²SCAN", "starting_structure": "a calculated one from the Alexandria database"}, "ground_state": {"method": "r²SCAN", "program": "dft", "energy_above_hull_meV_per_atom": 56, "magnetic_order": "ferromagnetic", "kind_of_order_is_decided_in_this_method": false}, "notes_on_the_results": {"notes": ["By Löwdin's projections in the DFT code, Ir's d orbitals hold 8.04 electrons, and dxy + dx²−y² − (dxz + dyz)/2 − dz² is −0.01, with z along the axis of Vzz. These counts move charge from anions to cations, so they compare only between sites with like neighbours, and to about 0.03 electron. A positive imbalance makes Vzz more positive, but uneven p orbitals, which aren't counted, often outweigh it.", "The gradient at Ir is less sure than the known error says.", "Where the asymmetry is near 1, Vzz's sign and axis say little.", "The remaining notes are on the crystal's structure and ground state.", "The magnetic order is undecided, since the lowest states are too close to rank with confidence. DFT often gives a metal weak moments that the real one lacks, so this one's may not be real."]}, "run_times": {"this_property": ["r²SCAN single point with electric field gradients (18 atoms, 336 k-points, spin-polarised): 8.9 min on 16 vCPUs (Intel Xeon).", "r²SCAN single point with electric field gradients on a coarser k-mesh as a check (18 atoms, 168 k-points, spin-polarised): 9.5 min on 16 vCPUs (Intel Xeon).", "r²SCAN single point (18 atoms, 168 k-points, spin-polarised): 3.4 min on 16 vCPUs (Intel Xeon).", "Together these used 5.8 vCPU-hours."]}}